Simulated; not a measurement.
{"formula": "Y4RuSe3", "space_group": "Cmmm", "property": "plasma frequency and Fermi velocity", "method": {"name": "r²SCAN", "program": "The DFT code and BoltzTraP2 26.3.1", "known_error": "In our tests on 28 metals, its plasma frequencies missed the measured ones by 13% in the median and were mostly too high, most of all in the magnets Fe and FeSn, at 1.7 and 2.6 times the measured."}, "notes": ["BoltzTraP2 interpolated the bands from 1233 irreducible k-points. The sums over the Fermi surface are at 300 K, without spin–orbit coupling. The plasma frequency is Drude's, unscreened. All electrons are taken to have one mean free path λ, which isn't calculated. Correlations that make electrons heavier are left out."], "values": {"plasma_frequency_eV": 2.93, "rms_fermi_velocity_1e5_m_per_s": 3.91, "resistivity_times_mean_free_path_1e-16_ohm_m2": 24.1, "lowest_plasma_frequency_eV": 2.01, "highest_plasma_frequency_eV": 3.3, "resistivity_times_mean_free_path_along_best_axis_1e-16_ohm_m2": 19.5, "resistivity_times_mean_free_path_along_worst_axis_1e-16_ohm_m2": 45.7}, "structure": {"cell": {"a": 8.507, "b": 11.568, "c": 3.975}, "sites": [["Y", "4g", 0.2604, 0, 0], ["Y", "4j", 0, 0.2765, 0.5], ["Ru", "2c", 0.5, 0, 0.5], ["Se", "2d", 0, 0, 0.5], ["Se", "4e", 0.25, 0.25, 0]], "relaxed_in": "r²SCAN", "starting_structure": "a calculated one from the Alexandria database"}, "ground_state": {"method": "r²SCAN", "program": "dft", "energy_above_hull_meV_per_atom": 43, "magnetic_order": "none"}, "notes_on_the_results": {"notes": ["The plasma frequency is 3.30 eV along c, 3.28 along a and 2.01 along b, with a root mean square of 2.93. On their own k-mesh, these sums have 0.52 states per eV and atom at the Fermi level.", "The resistivity times λ is 19.5 × 10⁻¹⁶ Ω m² along a, 19.5 along c and 45.7 along b, with a harmonic mean of 24.1."]}, "run_times": {"this_property": ["r²SCAN single point with band energies (8 atoms, 240 k-points, bands at 74 k-points): 20 s on 4 vCPUs (AMD EPYC).", "r²SCAN single point with band energies, 6 runs (8 atoms, 240 k-points): from 10 s (bands at 320 k-points) to 29 s (bands at 1,233 k-points) on 16 vCPUs (AMD EPYC), summing to 1.8 min.", "BoltzTraP2, band interpolation and Boltzmann transport, 4 runs (8 atoms, 4 bands): from 2 s (74 irreducible k-points) to 7 s (1,233 irreducible k-points) on 4 vCPUs (Intel Xeon), summing to 15 s.", "Together these used 31 vCPU-minutes."]}}